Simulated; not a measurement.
{"formula": "Ba2InZrO6", "space_group": "Fm-3m", "property": "relaxed structure and formation energy", "method": {"name": "r²SCAN", "program": "dft", "known_error": "On oxides and halides in our tests, it missed measured formation enthalpies by 0.07 eV per atom and volumes by 1% on average. Its competing phases and elements may have used any of our builds. Put on one zero, their energies agreed within 0.13 meV per atom in nine of ten, but about one magnetic run in fifty ended in another state."}, "notes": ["A learned potential took the relaxation's first steps, and DFT finished it. No distortion of lower symmetry was looked for, except any that an order of spins or orbitals brings, so the crystal may be unstable against one.", "The hull is built from a list of measured and predicted phases of these elements, in the same method. Most of those were relaxed by a learned potential and then loosely by DFT, which in a few left the potential's cell as it was.", "In our tests the cohesive energies of 22 transition metals missed by 0.4 eV per atom on average, and a compound carries its elements' errors in proportion.", "The states at the Fermi level are averaged over about 0.1 eV.", "Our list of phases has no other structure of this formula, so none was compared.", "The relaxed crystal is itself among the listed phases, one from the Materials Project.", "r²SCAN can give a metal moments that are too large, or that the real one lacks, and can choose the wrong order."], "caution": "Some of these results are doubtful; see the notes after them.", "values": {"formation_energy_eV_per_atom": -2.803, "energy_above_hull_meV_per_atom": 67, "cohesive_energy_eV_per_atom": 5.72, "band_gap_eV": 0.0, "states_at_fermi_level_per_eV_per_atom": 0.56, "unenhanced_sommerfeld_coefficient_mJ_per_K2_per_mol_of_atoms": 1.32, "density_g_per_cm3": 6.35, "volume_Å3_per_atom": 15.09, "magnetic_order": "ferromagnetic", "kind_of_order_is_decided_in_this_method": true, "net_moment_μB_per_formula_unit": 1.0, "dimensions_of_bonding": 3, "is_polar": false, "nearest_neighbours_Å": {"Zr–O": 2.08, "In–O": 2.14, "Ba–O": 2.99}, "neighbours": {"Ba": "12 O at 2.99 Å [BaO₁₂ cuboctahedron]", "In": "6 O at 2.14 Å [InO₆ octahedron]", "Zr": "6 O at 2.08 Å [ZrO₆ octahedron]", "O": "1 Zr at 2.08 Å, 1 In at 2.14 Å (Zr–O–In 180°) and 4 Ba at 2.99 Å"}, "shortest_distances_of_other_pairs_Å": {"Ba–In": 3.66, "Ba–Zr": 3.66}, "lowest_mixture_of_other_formulas": [{"formula": "BaZrO3", "space_group": "Pm-3m", "share_of_atoms": 0.5, "formation_energy_eV_per_atom": -3.596, "structure_is_from": "the Materials Project"}, {"formula": "BaIn2O4", "space_group": "P2_1/m", "share_of_atoms": 0.35, "formation_energy_eV_per_atom": -2.17, "structure_is_from": "OQMD"}, {"formula": "BaO2", "space_group": "I4/mmm", "share_of_atoms": 0.15, "formation_energy_eV_per_atom": -2.087, "structure_is_from": "the Materials Project"}], "energy_above_that_mixture_meV_per_atom": 67}, "structure": {"cell": {"a": 8.451}, "sites": [["Ba", "8c", 0.25, 0.25, 0.25], ["In", "4a", 0, 0, 0], ["Zr", "4b", 0.5, 0.5, 0.5], ["O", "24e", 0.2538, 0, 0]], "relaxed_in": "r²SCAN", "before_relaxation": {"source": "a calculated one from the Materials Project", "space_group": "Fm-3m", "cell": {"a": 8.563}, "sites": [["Ba", "8c", 0.25, 0.25, 0.25], ["In", "4a", 0, 0, 0], ["Zr", "4b", 0.5, 0.5, 0.5], ["O", "24e", 0.2538, 0, 0]]}}, "notes_on_the_results": {"notes": ["Through its 12 O, Ba shares faces with 6 Ba, 4 In and 4 Zr, and corners with 12 Ba. Through its 6 O, In shares faces with 8 Ba, and corners with 6 Zr. Through its 6 O, Zr shares faces with 8 Ba, and corners with 6 In.", "The formation energy is relative to bcc Ba, tetragonal In, ω-Zr (lower in r²SCAN than its usual form) and O₂ molecules.", "The crystal's carriers and moments are those of holes in its anions' p bands. A functional without exact exchange spreads such holes too far, and so can a hybrid on the same symmetric structure. A real crystal would probably trap them, on single anions or in bonds between two, and not be a magnetic metal."]}, "run_times": {"relaxation_and_ground_state": ["The learned potential PET-MAD, first guess at the structure, which DFT may not use (10 atoms): 12 s on 4 vCPUs (AMD EPYC).", "r²SCAN single point, 11 runs: from 6 s (10 atoms, 5×5×5 k-mesh, light settings) to 27 s (20 atoms, 64 k-points, spin-polarised, light settings) on 4 vCPUs (AMD EPYC), summing to 2.4 min.", "r²SCAN relaxation (10 atoms, 7×7×7 k-mesh, spin-polarised, 5 steps): 7 s on 16 vCPUs (AMD EPYC).", "r²SCAN single point with band energies (10 atoms, 9×9×9 k-mesh, bands at 68 k-points, spin-polarised): 12 s on 16 vCPUs (AMD EPYC).", "r²SCAN single point with band energies (10 atoms, 9×9×9 k-mesh, bands at 5 k-points, spin-polarised): 15 s on 4 vCPUs (AMD EPYC).", "Together these used 16 vCPU-minutes."]}}